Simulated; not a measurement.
{"formula": "Li2FeP2O7", "space_group": "P2_1", "property": "effective masses", "method": {"name": "r²SCAN+U without spin–orbit coupling or phonons, as the bare bands' conductivity masses, averaged over each edge's carriers at 300 K", "program": "The DFT code and BoltzTraP2 26.3.1"}, "notes": ["A carrier's mass is the harmonic mean over directions.", "The distance to the next band is the least at one k-point, among the states within 0.1 eV of the edge.", "The moments are held in their order, which a real crystal may have lost at 300 K. Another order, even of nearly the same energy, can halve or double a heavy mass.", "Values are capped at 50 mₑ. A heavier mass is only rough, and the interpolation's noise can make it far too light.", "These masses can depend strongly on the U, and with the same U two codes differed by a quarter in one of our tests. Real carriers in such a crystal may hop as small polarons, which are left out.", "The remaining notes are on the crystal's structure and ground state.", "In our tests on oxides, the gap in r²SCAN with a U missed measured ones by 0.5 eV on average, and was about as often too wide as too narrow.", "r²SCAN+U can choose the wrong magnetic order, or give one to a crystal that really has none."], "caution": "Some of these results are doubtful; see the notes after them.", "structure": {"cell": {"a": 5.045, "b": 8.256, "c": 7.08, "beta": 109.83}, "sites": [["Li", "2a", 0.1694, 0, 0.1485], ["Li", "2a", 0.289, 0.6795, 0.6023], ["Fe", "2a", 0.2046, 0.3555, 0.2233], ["P", "2a", 0.2021, 0.0569, 0.5808], ["P", "2a", 0.3956, 0.6662, 0.0232], ["O", "2a", 0.0776, 0.53, 0.3865], ["O", "2a", 0.1405, 0.1503, 0.3844], ["O", "2a", 0.2122, 0.8155, 0.9959], ["O", "2a", 0.2301, 0.5101, 0.0048], ["O", "2a", 0.3669, 0.9031, 0.584], ["O", "2a", 0.3878, 0.1792, 0.7501], ["O", "2a", 0.4335, 0.1635, 0.1188]], "relaxed_in": "r²SCAN+U (U = 2.5 eV on Fe)", "starting_structure": "a calculated one from the Materials Project"}, "values": {"electron_mass_mₑ": 39, "electron_masses_by_direction_mₑ": {"along a": 15, "normal to the ab plane": "over 50", "along b": "over 50"}, "electron_density_of_states_mass_mₑ": 17, "effective_density_of_conduction_states_at_300_K_per_cm3": 1.7e+21, "conduction_bottom_at": "Γ", "distance_to_the_next_conduction_band_of_its_spin_eV": 0.13, "hole_mass_mₑ": "over 50", "hole_masses_by_direction_mₑ": {"at 4° from a": 46, "at 4° from the normal to the ab plane": "over 50", "along b": "over 50"}, "hole_density_of_states_mass_mₑ": 23, "effective_density_of_valence_states_at_300_K_per_cm3": 2.8e+21, "valence_top_at": "Γ", "distance_to_the_next_valence_band_of_its_spin_eV": 1.46}, "ground_state": {"method": "r²SCAN+U", "program": "dft", "energy_above_hull_meV_per_atom": 13, "magnetic_order": "antiferromagnetic"}, "notes_on_the_results": {"notes": ["Electrons, whose edge lies at Γ: 15.3 mₑ along a, 140 normal to the ab plane and 240 along b, with a harmonic mean of 39.2. Their density-of-states mass, with all bands and valleys, is 16.9 mₑ. At the edge's own wavevector, the next band of its spin lies 0.22 eV higher. Among the states within 0.1 eV of the edge, that vertical distance falls to about 0.13 eV.", "Holes, whose edge lies at Γ: 45.6 mₑ at 4° from a, 170 at 4° from the normal to the ab plane and 1900 along b, with a harmonic mean of 110. Their density-of-states mass, with all bands and valleys, is 23.1 mₑ. At the edge's own wavevector, the next band of its spin lies 1.53 eV lower. Among the states within 0.1 eV of the edge, that vertical distance falls to about 1.46 eV.", "The remaining notes are on the crystal's structure and ground state.", "Another structure of this formula, one from the Materials Project in space group P2_1/c, lies 13 meV per atom below the crystal."], "on_the_method": {"known_error": "We have no test on magnets or on bands as narrow as its electrons' and holes', whose masses depend strongly on the functional and the U, and whose real carriers often hop as small polarons."}}, "run_times": {"this_property": ["r²SCAN+U single point with band energies, 4 runs (24 atoms, 144 k-points, spin-polarised): from 78 s (bands at 31 k-points) to 3.3 min (bands at 320 k-points) on 16 vCPUs (Intel Xeon), summing to 9.2 min.", "BoltzTraP2, band interpolation and Boltzmann transport (24 atoms, 8 bands, 105 irreducible k-points): 4 s on 4 vCPUs (AMD EPYC).", "Together these used 2.5 vCPU-hours."]}}